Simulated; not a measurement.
{"formula": "Sb3SeBr7", "space_group": "P3m1", "property": "band gap", "method": {"name": "HSE06, without phonons or spin–orbit coupling, but for the values that name the coupling", "program": "dft", "known_error": "In our tests on 31 oxides and halides of Zn, Cd, Ga, In, Ge, Sn or Sb, HSE06's gap was nearly always narrower than the measured one, by 0.55 eV on average."}, "notes": ["The change that spin–orbit coupling makes to the gap is from HSE06 made self-consistent with it."], "caution": "The crystal's structure or ground state is in some doubt; see the notes after the results.", "values": {"band_gap_eV": 2.33, "gap_type": "indirect", "valence_top_at": "K", "conduction_bottom_at": "A", "least_direct_gap_eV": 2.56, "least_direct_gap_at": "A", "band_gap_with_spin_orbit_eV": 2.19, "least_direct_gap_with_spin_orbit_eV": 2.42}, "structure": {"cell": {"a": 8.016, "c": 6.372}, "sites": [["Sb", "3d", 0.1624, 0.8376, 0], ["Se", "1a", 0, 0, 0.2471], ["Br", "1b", "1/3", "2/3", 0.7103], ["Br", "3d", 0.5026, 0.4974, 0.2485], ["Br", "3d", 0.8347, 0.1653, 0.7391]], "relaxed_in": "r²SCAN+rVV10", "starting_structure": "a calculated one, made by putting other elements into a structure from the Materials Project or the Crystallography Open Database and relaxing it with the learned potential PET-OMat"}, "ground_state": {"method": "r²SCAN+rVV10", "program": "dft", "energy_above_hull_meV_per_atom": 32, "band_gap_eV": 1.93, "band_gap_with_spin_orbit_eV": 1.8, "magnetic_order": "none"}, "notes_on_the_results": {"notes": ["The remaining notes are on the crystal's structure and ground state.", "Another structure of this formula, one from Alexandria in space group Cm, lies 5 meV per atom below the crystal."]}, "run_times": {"this_property": ["HSE06 single point with band energies, 2 runs (11 atoms): 11 s (12 k-points, bands at 3 k-points) and 63 s (36 k-points, bands at 4 k-points) on 16 vCPUs.", "HSE06+SOC single point with band energies (11 atoms, 12 k-points, bands at 3 k-points): 3.9 min on 16 vCPUs (Intel Xeon).", "Together these used 82 vCPU-minutes."]}}